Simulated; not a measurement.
{"formula": "Cu2HgSnTe4", "space_group": "I-42m", "property": "point defect", "of": {"defect": "Mg on Cu's site"}, "method": {"name": "HSE06 supercell at one k-point, with the atoms held where r²SCAN+rVV10 left them after a search in PBEsol, and corrected for its size", "program": "VASP 6.6.1, with our DFT code for the band gap and the permittivities, and pydefect 0.10.1 for the correction", "known_error": "Twenty donors' levels were 0.13 eV from measured ones on average, but the eight deeper than 0.1 eV were 0.3 off and the worst 1.2; those tests had no host whose gap r²SCAN closes."}, "notes": ["A shallow level's depth isn't the hybrid's own, since the model takes its mass and permittivity from the study in r²SCAN.", "The remaining notes are on the crystal's structure and ground state.", "r²SCAN+rVV10 puts Cu's and Ag's filled d levels too high, so such a compound's gap is typically 0.6 to 1.1 eV too narrow, and can close."], "caution": "Some of these results are doubtful; see the notes after them.", "values": {"host_band_gap_eV": 0.39, "stable_charges": [1, 0], "further_charges_may_be_stable": true, "transition_levels": [{"charges": "+1/0", "above_valence_band_eV": 0.39, "below_conduction_band_eV": 0.0, "kind": "shallow donor"}]}, "structure": {"cell": {"a": 6.22, "c": 12.295}, "sites": [["Cu", "4d", 0, 0.5, 0.25], ["Hg", "2a", 0, 0, 0], ["Sn", "2b", 0, 0, 0.5], ["Te", "8i", 0.2476, 0.2476, 0.3574]], "relaxed_in": "r²SCAN+rVV10", "starting_structure": "a calculated one from the Materials Project"}, "ground_state": {"method": "r²SCAN+rVV10", "program": "our DFT code", "energy_above_hull_meV_per_atom": 2, "magnetic_order": "none"}, "notes_on_the_results": {"notes": ["Charges from +1 to −1 were calculated, in a supercell of 48 atoms whose images lie 11.6 Å apart. There, at one mean-value k-point, away from Γ, VASP relaxed seven defect structures with PBEsol, and then, with r²SCAN+rVV10, the best at each charge that the defect held. A relaxation stops, often at its first step in the second functional, once it is predicted to gain under 4 meV more in the first or 8 meV in the second, and that gain is counted. One that runs out of steps may have up to 50 meV left. The size correction (after Kumagai and Oba) uses a static permittivity of 13.0 to 14.7 by axis, from our DFT code's perturbation theory with r²SCAN. That functional gives this crystal next to no gap, so the permittivity is a rough one, from a coarse k-mesh that avoids the points of high symmetry, and with the response to a field in HSE06.", "VASP then ran HSE06 on two of the defect's structures and on the perfect cell, with the atoms held. Those are the states that were stable in r²SCAN or might become so, and the hybrid hasn't tested any other charge. The valence-band top is the perfect cell's highest level, moved by r²SCAN's step from its k-point to the true top, and the gap of 0.4 eV is HSE06's by our DFT code. Spin–orbit coupling is left out, and may narrow that gap by up to a few tenths of an eV.", "As the Fermi level rises through the gap, the defect's charge goes from +1 to 0. (+1/0) is shallow: no deeper state of its electron was found, and a hydrogen-like model with a calculated band mass of 0.15 free-electron masses binds it by under 0.01 eV. No negative state was found to be stable in the gap.", "Counting from the valence-band top, the study from r²SCAN+rVV10's energies, in the same gap, has (+1/0) shallow, under 0.01 eV from the conduction-band bottom by a hydrogen-like model.", "At a charge of +1, it has 4 Te at 2.76 Å, where Cu had 4 Te at 2.57 Å.", "In HSE06 some of the charge is in a band at a charge of 0, so that state is left out.", "At a charge of −1 the extra electrons spread widely from each of the search's usual starting structures that settled in PBEsol, whose conduction band lies too low. So three distorted starting structures were relaxed again at a k-point where that band lies 0.13 eV higher. The lowest structure that kept those electrons localised gave no such state back at the usual k-point, with its atoms held. A DX centre isn't ruled out.", "These further numbers aren't settled. A state at a charge of 0 isn't counted, since some of the charge is in a band. If it is counted, then by HSE06's own states, at +1 and 0, (+1/0) lies 0.67 eV inside the conduction band. The energy of so spread an electron depends on the cell. At its one k-point, the perfect crystal's lowest empty level lies 0.86 eV above the conduction-band bottom, and the electron gains up to 0.09 eV by exchange with itself.", "With so narrow a gap in r²SCAN the bands are far from parabolic, so the band mass is rough, and so is a shallow level's depth. Only the nearest neighbours are listed, so longer bonds may be left out.", "In r²SCAN+rVV10 the crystal's bands meet or nearly do, so its step to the valence-band top is rough."]}, "run_times": {"this_property": ["Our DFT code, r²SCAN single point, 2 runs (8 atoms): 10 s (36 k-points) and 32 s (392 k-points) on 4 vCPUs (Intel Xeon).", "Our DFT code, r²SCAN single point with band energies, 2 runs (8 atoms, 200 k-points): 13 s (bands at 100 k-points) and 20 s (bands at 301 k-points) on 16 vCPUs (AMD EPYC).", "Our DFT code, r²SCAN single point with band energies, 2 runs (8 atoms): 13 s (75 k-points, bands at 4 k-points) and 23 s (200 k-points, bands at 7 k-points) on 4 vCPUs (Intel Xeon).", "Our DFT code, HSE06 single point with band energies, 2 runs (8 atoms, 75 k-points): 35 s (bands at 1 k-point) and 80 s (bands at 3 k-points) on 16 vCPUs (AMD EPYC).", "Our DFT code, HSE06 single point (8 atoms, 75 k-points): 46 s on 16 vCPUs (AMD EPYC).", "Our DFT code, r²SCAN DFPT permittivity and Born charges with their ground state, stopped by an error (8 atoms, 32 k-points): 17 s on 16 vCPUs (AMD EPYC).", "Our DFT code, HSE06 DFPT permittivity and Born charges with their ground state (8 atoms, 32 k-points): 32 min on 16 vCPUs (AMD EPYC).", "Our DFT code, r²SCAN DFPT Γ-point phonons with their ground state (8 atoms, 32 k-points): 43 min on 4 vCPUs (Intel Xeon).", "pydefect, finite-size charge corrections, 8 runs: 2 to 3 s each on 4 vCPUs (AMD EPYC), summing to 21 s.", "Its runs, timed or not, include those on the perfect crystal, and the semilocal search for the defect's structures."]}}